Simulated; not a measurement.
{"material": "amorphous SiO₂/largely crystalline HfO₂ with an oxide layer of 50% Al and 50% Eu", "family": "dipole layers between amorphous silica and largely crystalline hafnia", "design": {"dopant": "Eu", "codopant": "Al", "share": 50}, "added_cations_1e14_per_cm2": {"Al": 3.63, "Eu": 3.63}, "method": "Learned potentials made this structure. NEP89 quenched the two films, and PET-MAD relaxed them, and then, with every mass set to 25 u, melted the middle of the stack at 5000 K, held it at 3200 K for 4.5 ps, cooled it to 1400 K in 9 ps and then to 100 K, and relaxed it. r²SCAN in VASP at 420 eV (PAW, Γ point, dipole correction) then relaxed it for up to 12 steps, towards 0.12 eV/Å. Atoms tagged 0 stayed where the potentials put them, and those tagged 2 moved as one body. A threshold shift is the vacuum step of a blank, which is the same stack with a layer of HfO₂, less this stack's. The learned potential is poor for open 4f shells, so it melted Y in place of Eu, and only the DFT relaxation tells the two apart. There Eu is trivalent, with its 4f electrons held in the core, so their levels are left out of the gap. Our DFT code has no PAW file of Eu, Gd or Yb with 4f in the core, so VASP calculated these cells. The undoped ones are our DFT code's.", "check_against_measurements": "This method missed its check: for six elements, differences between mean shifts were 0.32 V off, where 0.25 was allowed and predicting no change gives 0.44. That supports a large change's direction, and not its size. The other quantities are unchecked. Measured with Al alone, in other stacks: +40 mV for each 10¹⁴/cm² (Suarez-Segovia et al., IEEE Electron Device Letters), and +0.12 V for 0.56 nm of its oxide (Zheng et al., IEEE Transactions on Electron Devices, 2022). No measured shift was compared for Eu.", "limits": "There is no silicon channel, gate metal or fixed charge, and the layer was put at the interface by hand. The potentials have no explicit long-range electrostatics. PET-MAD's energies favour large dipoles more than r²SCAN's do, so it probably exaggerates differences between layers. The slab's free faces can set its gap. The melt's height is fixed by an assumed volume for each oxide, which the added thickness mostly repeats.", "note": "This is one small glass. Its step scatters from glass to glass by 0.6 to 1.2 V, depending on the layer, so only the mean of many is a prediction. A state's shares are of its weight inside VASP's PAW spheres, and another division would give other shares.", "zero_of_the_shifts": "The blank only adds HfO₂ to HfO₂, which should shift nothing, yet its vacuum step lies 0.26 ± 0.05 V from that of the stack with no layer, for an unknown cause. So the zero of these shifts is unsure by about that much, and those from the blank were mostly more negative than the measured ones. This layer's mean shift is negative from the blank and positive from the stack with no layer, so the calculation doesn't show which way it moves a threshold.", "threshold_shift_of_all_cells_V": {"mean": -0.202, "standard_error": 0.072, "cells": 128, "mean_from_the_stack_with_no_layer": 0.062}, "r2SCAN": {"vacuum_step_hafnia_less_silica_eV": -1.812, "slab_gap_eV": 4.199, "highest_filled_state_shares": {"Si": 0.0, "O": 0.87, "Hf": 0.02, "Al": 0.0, "Eu": 0.11}, "lowest_empty_state_shares": {"Si": 0.0, "O": 0.14, "Hf": 0.85, "Al": 0.0, "Eu": 0.0}, "threshold_shift_V": 0.407, "largest_force_left_eV_per_angstrom": 0.08, "dopants": {"Al": {"effective_coordination_number": 4.01, "oxygen_bond_angstrom": 1.773, "share_of_its_oxygens_on_Si": 0.62, "share_of_its_oxygens_on_Hf": 0.31}, "Eu": {"effective_coordination_number": 4.5, "oxygen_bond_angstrom": 2.272, "share_of_its_oxygens_on_Si": 0.28, "share_of_its_oxygens_on_Hf": 0.72}}, "Si_O_Si_bridges": 42, "oxygens_on_one_Si": 12, "O_O_bonds": 0}, "structure_from_the_learned_potentials": {"cell_angstrom": [10.5, 10.5, 29.0], "elements": "Si O Si O O Si Si O Si O O O O Si O Si O O O O Si O Si O O Si Si Si O O O O Si O O Si O O O Si O O O Si O Si O O O O O O O Si Si O O O O O O O Si Si Si O Si O O Si O O O Hf O O O Hf Hf O Hf O O O O O O O O O O Hf O O O Hf O O O Hf O O O O O Hf O O O Hf O Hf O Hf Hf O Hf O O O O O Hf Hf O Hf Hf O O O Hf O Hf Hf O O Hf O O O Hf O Hf Hf O O Al O O O Al O O Eu Al Eu Eu O Al Eu O O O O", "tags": "00001100011011111111101000011110101011010100110101001100111000000000110012211121221212212221111111212211222122122122121112221111221221122122211111111111111111111111", "positions_angstrom": [[4.75, 7.036, 8.836], [2.42, 5.132, 6.09], [0.911, 1.338, 6.355], [9.968, 1.146, 5.586], [7.768, 1.158, 12.257], [7.472, 5.799, 9.501], [4.015, 5.354, 6.468], [6.361, 6.863, 9.046], [9.177, 10.267, 6.019], [10.369, 8.366, 10.092], [5.967, 9.941, 13.172], [8.077, 5.046, 8.189], [0.316, 1.678, 12.239], [3.902, 0.84, 10.948], [6.878, 4.886, 10.718], [9.134, 7.936, 11.028], [3.092, 4.802, 10.6], [8.206, 9.281, 11.14], [4.465, 0.843, 9.457], [2.224, 8.692, 9.543], [1.786, 4.687, 9.643], [4.184, 5.686, 8.077], [3.055, 8.401, 10.901], [8.884, 2.545, 8.301], [4.571, 6.675, 5.68], [6.017, 2.934, 6.443], [1.333, 4.062, 6.684], [6.3, 1.004, 12.923], [2.252, 7.78, 12.133], [10.474, 4.981, 13.277], [3.671, 9.818, 11.464], [9.097, 10.41, 7.659], [0.547, 1.118, 13.761], [2.568, 8.235, 5.699], [2.542, 1.667, 10.843], [8.727, 3.839, 7.328], [4.383, 3.978, 16.056], [7.014, 0.94, 9.912], [7.56, 3.459, 6.238], [9.288, 6.014, 13.491], [10.188, 4.301, 6.691], [7.817, 5.263, 13.264], [1.618, 2.688, 5.849], [0.97, 7.788, 9.052], [1.19, 6.183, 9.296], [8.191, 0.384, 10.872], [4.386, 8.223, 7.776], [10.092, 10.393, 14.134], [6.209, 0.022, 7.695], [9.565, 0.789, 10.106], [0.701, 8.116, 7.517], [10.209, 9.089, 5.499], [0.799, 3.689, 10.527], [1.429, 2.597, 11.545], [6.171, 10.5, 6.065], [0.667, 1.459, 7.955], [8.609, 6.669, 10.201], [4.966, 1.472, 12.025], [4.207, 7.402, 10.314], [5.818, 1.536, 5.604], [7.659, 10.104, 5.489], [1.819, 3.884, 8.206], [4.148, 8.184, 6.153], [5.887, 1.155, 8.805], [1.2, 8.951, 6.213], [4.926, 4.071, 6.051], [9.696, 1.158, 8.545], [5.078, 9.391, 5.564], [9.418, 7.374, 12.544], [6.525, 5.468, 12.222], [1.77, 10.483, 6.225], [5.759, 2.565, 8.014], [4.854, 7.36, 17.206], [4.31, 2.492, 23.086], [0.31, 9.496, 21.498], [6.756, 4.234, 19.892], [5.226, 4.64, 12.742], [5.477, 9.708, 19.391], [6.976, 7.742, 21.984], [3.461, 10.067, 16.378], [4.313, 5.99, 23.085], [3.167, 0.742, 23.508], [8.79, 8.259, 16.835], [5.609, 7.74, 23.456], [1.602, 7.775, 19.935], [0.312, 5.994, 21.498], [5.56, 9.494, 21.5], [9.232, 10.427, 19.043], [0.357, 4.242, 23.453], [8.086, 2.492, 21.695], [8.088, 5.992, 21.693], [2.884, 4.205, 17.203], [6.425, 7.949, 19.705], [6.54, 2.458, 17.599], [7.17, 6.16, 17.475], [6.754, 8.103, 16.783], [9.417, 2.542, 18.445], [4.254, 1.098, 19.03], [8.416, 4.242, 23.506], [0.875, 6.005, 19.302], [5.558, 2.493, 21.499], [3.168, 7.743, 23.507], [2.4, 6.174, 17.857], [4.249, 4.126, 18.821], [0.307, 2.491, 21.495], [9.562, 2.491, 23.083], [3.166, 4.243, 23.511], [6.522, 9.956, 17.614], [5.608, 4.241, 23.455], [9.564, 9.491, 23.086], [3.62, 9.136, 18.776], [9.561, 5.991, 23.083], [0.36, 0.743, 23.455], [10.058, 3.111, 16.414], [1.725, 4.242, 21.982], [2.838, 9.493, 21.696], [2.708, 0.389, 18.058], [5.56, 5.992, 21.498], [6.729, 0.854, 19.845], [9.828, 7.207, 18.845], [1.515, 4.145, 19.871], [8.418, 0.744, 23.51], [4.312, 9.492, 23.085], [6.975, 0.742, 21.985], [6.798, 8.018, 14.907], [0.08, 9.085, 19.295], [7.992, 0.983, 17.916], [1.173, 9.311, 17.579], [2.835, 2.493, 21.697], [2.839, 5.991, 21.696], [5.564, 2.689, 19.353], [5.608, 0.744, 23.457], [1.725, 0.741, 21.981], [3.01, 8.031, 17.045], [8.553, 4.295, 16.004], [8.087, 9.492, 21.702], [1.727, 7.742, 21.982], [1.419, 0.606, 19.756], [8.418, 7.739, 23.51], [0.359, 7.743, 23.454], [6.974, 4.242, 21.982], [1.796, 2.341, 17.714], [9.067, 6.137, 16.98], [0.558, 2.432, 19.424], [2.719, 5.568, 13.643], [8.89, 1.442, 16.247], [2.717, 7.312, 13.756], [6.026, 1.729, 14.34], [9.521, 6.651, 15.009], [1.409, 4.321, 15.823], [1.37, 4.295, 14.054], [4.2, 8.227, 14.026], [2.285, 3.36, 12.757], [3.963, 10.446, 14.299], [3.517, 4.668, 12.304], [5.636, 5.962, 19.141], [6.425, 3.432, 15.616], [1.899, 7.81, 15.284], [5.89, 8.203, 13.454], [10.358, 8.784, 15.401], [0.35, 2.503, 14.631], [6.252, 7.053, 12.232], [10.397, 4.877, 17.852], [2.083, 0.63, 13.919]]}, "structure_after_r2SCAN": {"cell_angstrom": [10.5, 10.5, 29.0], "elements": "Si O Si O O Si Si O Si O O O O Si O Si O O O O Si O Si O O Si Si Si O O O O Si O O Si O O O Si O O O Si O Si O O O O O O O Si Si O O O O O O O Si Si Si O Si O O Si O O O Hf O O O Hf Hf O Hf O O O O O O O O O O Hf O O O Hf O O O Hf O O O O O Hf O O O Hf O Hf O Hf Hf O Hf O O O O O Hf Hf O Hf Hf O O O Hf O Hf Hf O O Hf O O O Hf O Hf Hf O O Al O O O Al O O Eu Al Eu Eu O Al Eu O O O O", "tags": "00001100011011111111101000011110101011010100110101001100111000000000110012211121221212212221111111212211222122122122121112221111221221122122211111111111111111111111", "positions_angstrom": [[4.75, 7.036, 8.836], [2.42, 5.132, 6.09], [0.911, 1.338, 6.355], [9.968, 1.146, 5.586], [7.718, 1.175, 12.24], [7.456, 5.779, 9.495], [4.015, 5.354, 6.468], [6.361, 6.863, 9.046], [9.177, 10.267, 6.019], [10.338, 8.332, 10.07], [5.926, 9.881, 12.996], [8.077, 5.046, 8.189], [0.247, 1.702, 12.167], [3.851, 0.83, 10.889], [6.829, 4.826, 10.666], [9.112, 7.933, 11.021], [3.121, 4.752, 10.599], [8.187, 9.276, 11.126], [4.452, 0.808, 9.422], [2.196, 8.73, 9.534], [1.811, 4.688, 9.637], [4.184, 5.686, 8.077], [3.014, 8.401, 10.887], [8.884, 2.545, 8.301], [4.571, 6.675, 5.68], [6.017, 2.934, 6.443], [1.333, 4.062, 6.684], [6.24, 0.952, 12.861], [2.189, 7.755, 12.093], [10.469, 4.956, 13.149], [3.586, 9.831, 11.47], [9.097, 10.41, 7.659], [0.324, 1.09, 13.678], [2.568, 8.235, 5.699], [2.488, 1.65, 10.785], [8.727, 3.839, 7.328], [4.249, 3.98, 15.935], [7.0, 0.94, 9.914], [7.56, 3.459, 6.238], [9.282, 5.974, 13.418], [10.188, 4.301, 6.691], [7.819, 5.232, 13.18], [1.618, 2.688, 5.849], [0.97, 7.788, 9.052], [1.244, 6.195, 9.304], [8.175, 0.385, 10.871], [4.386, 8.223, 7.776], [9.739, 10.45, 13.946], [6.209, 0.022, 7.695], [9.548, 0.776, 10.102], [0.701, 8.116, 7.517], [10.209, 9.089, 5.499], [0.794, 3.716, 10.513], [1.394, 2.588, 11.502], [6.171, 10.5, 6.065], [0.667, 1.459, 7.955], [8.567, 6.631, 10.265], [4.899, 1.467, 11.978], [4.176, 7.415, 10.301], [5.818, 1.536, 5.604], [7.659, 10.104, 5.489], [1.819, 3.884, 8.206], [4.148, 8.184, 6.153], [5.887, 1.155, 8.805], [1.2, 8.951, 6.213], [4.926, 4.071, 6.051], [9.696, 1.158, 8.545], [5.078, 9.391, 5.564], [9.42, 7.394, 12.548], [6.503, 5.395, 12.175], [1.77, 10.483, 6.225], [5.759, 2.565, 8.014], [4.786, 7.418, 17.049], [4.182, 2.497, 22.944], [0.182, 9.5, 21.356], [6.622, 4.217, 19.766], [5.247, 4.524, 12.757], [5.396, 9.708, 19.254], [6.848, 7.747, 21.841], [3.389, 10.075, 16.288], [4.185, 5.996, 22.943], [3.039, 0.748, 23.366], [8.73, 8.236, 16.68], [5.481, 7.745, 23.313], [1.503, 7.772, 19.808], [0.184, 5.999, 21.355], [5.432, 9.499, 21.357], [9.107, 10.344, 18.832], [0.229, 4.247, 23.31], [7.958, 2.497, 21.552], [7.96, 5.997, 21.55], [2.776, 4.186, 17.102], [6.348, 7.965, 19.609], [6.421, 2.451, 17.488], [7.098, 6.189, 17.357], [6.707, 8.107, 16.645], [9.342, 2.482, 18.333], [4.166, 1.063, 18.944], [8.288, 4.247, 23.363], [0.801, 6.003, 19.178], [5.43, 2.498, 21.357], [3.04, 7.748, 23.365], [2.354, 6.162, 17.768], [4.117, 4.049, 18.688], [0.179, 2.496, 21.353], [9.434, 2.496, 22.94], [3.038, 4.248, 23.368], [6.442, 9.942, 17.484], [5.48, 4.246, 23.313], [9.436, 9.496, 22.944], [3.539, 9.124, 18.673], [9.433, 5.996, 22.941], [0.232, 0.748, 23.312], [9.948, 3.108, 16.325], [1.597, 4.247, 21.84], [2.71, 9.498, 21.553], [2.624, 0.371, 17.956], [5.432, 5.996, 21.356], [6.642, 0.853, 19.715], [9.78, 7.206, 18.684], [1.425, 4.153, 19.756], [8.29, 0.749, 23.368], [4.184, 9.497, 22.942], [6.847, 0.747, 21.842], [6.778, 7.986, 14.777], [-0.001, 9.091, 19.157], [7.878, 0.987, 17.784], [1.125, 9.324, 17.479], [2.707, 2.498, 21.555], [2.711, 5.996, 21.553], [5.454, 2.664, 19.228], [5.48, 0.749, 23.315], [1.597, 0.746, 21.838], [2.934, 8.036, 16.955], [8.483, 4.318, 15.923], [7.959, 9.498, 21.56], [1.599, 7.747, 21.839], [1.296, 0.607, 19.629], [8.29, 7.744, 23.367], [0.231, 7.748, 23.312], [6.846, 4.247, 21.839], [1.729, 2.322, 17.608], [9.0, 6.14, 16.893], [0.489, 2.442, 19.292], [2.712, 5.51, 13.589], [8.728, 1.495, 16.114], [2.694, 7.252, 13.69], [5.903, 1.616, 14.296], [9.507, 6.569, 14.938], [1.296, 4.312, 15.737], [1.323, 4.262, 13.981], [4.17, 8.178, 13.916], [2.274, 3.285, 12.742], [3.82, 10.422, 14.153], [3.532, 4.578, 12.298], [5.474, 5.968, 18.982], [6.346, 3.442, 15.458], [1.878, 7.78, 15.192], [5.851, 8.169, 13.344], [10.271, 8.78, 15.149], [0.245, 2.479, 14.559], [6.18, 6.965, 12.17], [10.32, 4.842, 17.772], [1.775, 0.409, 13.941]]}, "run_times": ["melt and quench of 2 cells with the learned potential PET-MAD, 64 runs (164 atoms): 2,429 to 6,359 s each on 4 vCPUs (AMD EPYC, Intel Xeon).", "r²SCAN relaxation in VASP, 128 runs (164 atoms): 1,006 to 4,947 s each on 16 vCPUs (AMD EPYC, Intel Xeon).", "HSE06 single point in VASP, 4 runs (164 atoms): 1,212 to 1,855 s each on 16 vCPUs (AMD EPYC)."]}